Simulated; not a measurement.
{"formula": "EuAu2Cl8", "space_group": "I422", "property": "Mössbauer parameters", "of": {"nucleus": "151Eu"}, "method": {"name": "r²SCAN+rVV10", "program": "dft", "known_error": "In our tests its isomer shifts missed 26 measured ones by 1.3 mm/s on average, of a range of 14."}, "notes": ["The parameters are for atoms at rest. Velocities are for the γ ray of 21.54 keV. The coupling is eQVzz, for the ground level's tabulated quadrupole moment Q of +903 mb (Stone, IAEA, INDC(NDS)-0833, 2021).", "The isomer shift is against EuF₃, from the density at the nucleus by a straight line that is fitted to the measured shifts of 26 sites. It spreads the shifts of Eu(II) about half as widely again as they are measured. For Eu(III) it has held only in oxides and a fluoride. Beside Cl and Br, r²SCAN left that ion partly divalent, and its shift 4 mm/s too low. We haven't compared this nucleus's calculated couplings with measured ones.", "Spin–orbit coupling is left out, which can move the gradients at and beside Eu and Au. In our tests it moved some heavy elements' by next to nothing, and Bi's in Bi₂Se₃ by over half.", "The gradients are those of the magnetic state, whose order, uneven filling of the orbitals or slight distortion can give a site a gradient or an asymmetry that the structure's symmetry forbids.", "In a metal, Eu that is really trivalent or of intermediate valence can come out too nearly divalent, with a shift that is several mm/s too low.", "The remaining notes are on the crystal's structure and ground state.", "r²SCAN can make the volume of a compound of divalent Eu 5% too small."], "caution": "The crystal's structure or ground state is in some doubt; see the notes after the results.", "structure": {"cell": {"a": 6.795, "c": 12.183}, "sites": [["Eu", "2a", 0, 0, 0], ["Au", "4d", 0, 0.5, 0.25], ["Cl", "16k", 0.1763, 0.3286, 0.8828]], "relaxed_in": "r²SCAN+rVV10", "starting_structure": "a guess, made by putting other elements into another crystal's structure, and relaxing or resizing it with learned potentials"}, "values": {"sites": {"Eu": {"isomer_shift_mm_per_s": -8.4, "quadrupole_coupling_mm_per_s": 7.71, "Vzz_1e21_V_per_m2": 6.13, "asymmetry": 0, "Vzz_axis": "along c"}}}, "ground_state": {"method": "r²SCAN+rVV10", "program": "dft", "energy_above_hull_meV_per_atom": 5, "magnetic_order": "antiferromagnetic"}, "notes_on_the_results": {"notes": ["No hyperfine field is given, since in our tests at Eu and Gd its contact part was 3 to 8 times the whole measured field.", "The remaining notes are on the crystal's structure and ground state.", "r²SCAN puts europium's filled 4f states too high, which often closes a gap. In that functional the crystal's electrons nearly fill whole bands, so the real one may well be a semiconductor.", "Spin–orbit coupling takes the ground state's density of states at the Fermi level from 0.55 to 0.81 per eV per atom. So large a change may come from a sharp peak, and is then unreliable.", "r²SCAN+rVV10 can choose the wrong magnetic order in a metal."]}, "run_times": {"this_property": ["r²SCAN+rVV10 single point with electric field gradients, 2 runs (22 atoms, spin-polarised): 1.8 min (150 k-points) and 6.6 min (384 k-points) on 16 vCPUs (Intel Xeon)."]}}